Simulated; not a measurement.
{"material": "amorphous SiO₂/largely crystalline HfO₂ with an oxide layer of 50% P and 50% W", "family": "dipole layers between amorphous silica and largely crystalline hafnia", "design": {"dopant": "W", "codopant": "P", "share": 50}, "added_cations_1e14_per_cm2": {"P": 3.63, "W": 3.63}, "method": "Learned potentials made this structure. NEP89 quenched the two films, and PET-MAD relaxed them, and then, with every mass set to 25 u, melted the middle of the stack at 5000 K, held it at 3200 K for 4.5 ps, cooled it to 1400 K in 9 ps and then to 100 K, and relaxed it. r²SCAN at 500 eV (PAW, Γ point, dipole correction) then relaxed it for up to 12 steps, towards 0.12 eV/Å. Atoms tagged 0 stayed where the potentials put them, and those tagged 2 moved as one body. The undoped stacks' and crystalline oxides' values were calculated beforehand in the DFT code, with the same PAW files. A threshold shift is the vacuum step of a blank, which is the same stack with a layer of HfO₂, less this stack's. In trials with P alone, no chain of bonds joined the silica to the hafnia in 3 of 16 cells. The shift of such a cell is that of two separate faces with the oxide between them, and not of a bonded gate stack.", "check_against_measurements": "This method missed its check: for six elements, differences between mean shifts were 0.32 V off, where 0.25 was allowed and predicting no change gives 0.44. That supports a large change's direction, and not its size. The other quantities are unchecked. No measured shift was compared for P. No measured shift was compared for W.", "limits": "There is no silicon channel, gate metal or fixed charge, and the layer was put at the interface by hand. The potentials have no explicit long-range electrostatics. PET-MAD's energies favour large dipoles more than r²SCAN's do, so it probably exaggerates differences between layers. The slab's free faces can set its gap. The melt's height is fixed by an assumed volume for each oxide, which the added thickness mostly repeats.", "note": "This is one small glass. Its step scatters from glass to glass by 0.6 to 1.2 V, depending on the layer, so only the mean of many is a prediction. A state's shares are as the DFT code divides it among the atoms, and another division would give other shares.", "zero_of_the_shifts": "The blank only adds HfO₂ to HfO₂, which should shift nothing, yet its vacuum step lies 0.26 ± 0.05 V from that of the stack with no layer, for an unknown cause. So the zero of these shifts is unsure by about that much, and those from the blank were mostly more negative than the measured ones.", "threshold_shift_of_all_cells_V": {"mean": -0.335, "standard_error": 0.097, "cells": 124, "mean_from_the_stack_with_no_layer": -0.058}, "r2SCAN": {"vacuum_step_hafnia_less_silica_eV": -1.863, "slab_gap_eV": 2.57, "highest_filled_state_shares": {"Si": 0.05, "O": 0.95, "Hf": 0.0, "W": 0.0, "P": 0.0}, "lowest_empty_state_shares": {"Si": 0.01, "O": 0.36, "Hf": 0.04, "W": 0.59, "P": 0.0}, "threshold_shift_V": 0.323, "largest_force_left_eV_per_angstrom": 0.079, "dopants": {"P": {"effective_coordination_number": 3.92, "oxygen_bond_angstrom": 1.533, "share_of_its_oxygens_on_Si": 0.27, "share_of_its_oxygens_on_Hf": 0.47}, "W": {"effective_coordination_number": 4.26, "oxygen_bond_angstrom": 1.817, "share_of_its_oxygens_on_Si": 0.22, "share_of_its_oxygens_on_Hf": 0.44}}, "Si_O_Si_bridges": 44, "oxygens_on_one_Si": 9, "O_O_bonds": 0}, "structure_from_the_learned_potentials": {"cell_angstrom": [10.5, 10.5, 31.0], "elements": "Si O Si O O O O Si Si Si O Si Si O O O O O Si O O O Si Si O O Si O O Si Si O Si O O O O O Si O O Si O O O O O Si Si O O O O Si Si O O O O O O Si Si O O O O Si O Si O O O Hf Hf O Hf Hf O Hf Hf O O O O O O O O O Hf Hf Hf O O O O O O O Hf Hf Hf Hf O O O O Hf O O O Hf O O Hf O O O O O Hf O O O O O Hf O O O O Hf O Hf Hf Hf Hf O O O O O Hf O O O W W O O O O P O O O O O O O P O W O O P O O O P O O W", "tags": "111110010000110110011101010101100001001110000101001011000001110010111011222111211211211111222111121211121212111112122212112122121112111112111221111111111111111111111111111111", "positions_angstrom": [[6.449, 6.99, 9.761], [0.212, 9.65, 12.19], [2.037, 4.413, 10.692], [2.477, 3.19, 11.666], [7.183, 0.249, 9.843], [4.228, 0.771, 6.124], [3.615, 0.023, 8.479], [10.179, 6.171, 10.289], [8.544, 1.323, 6.24], [1.654, 8.799, 6.744], [7.317, 7.693, 6.222], [6.32, 3.353, 6.276], [7.736, 5.041, 11.606], [6.781, 2.83, 10.217], [10.498, 6.438, 8.666], [6.505, 5.82, 10.937], [8.941, 5.14, 10.548], [3.289, 8.769, 6.575], [4.272, 9.977, 7.094], [7.002, 8.354, 10.318], [0.309, 1.608, 12.231], [7.918, 5.94, 13.04], [1.027, 1.058, 5.956], [5.572, 3.059, 9.193], [3.034, 5.487, 8.141], [4.26, 2.327, 9.857], [7.544, 6.204, 6.864], [9.799, 7.472, 11.203], [8.376, 9.32, 8.104], [3.828, 2.321, 11.435], [6.645, 2.418, 11.794], [3.107, 3.1, 7.25], [0.102, 6.146, 7.086], [7.594, 2.522, 5.692], [7.888, 10.376, 5.824], [6.948, 0.908, 12.16], [9.104, 5.886, 6.557], [1.35, 9.315, 8.286], [3.003, 9.47, 14.798], [9.717, 0.237, 10.072], [0.869, 5.431, 11.109], [2.081, 4.222, 7.786], [1.308, 1.248, 7.561], [0.946, 4.78, 6.778], [2.177, 1.953, 5.177], [1.547, 2.511, 14.627], [8.712, 1.345, 7.885], [6.917, 9.875, 11.216], [7.343, 9.203, 6.824], [6.665, 4.953, 6.284], [5.118, 2.834, 12.263], [1.139, 9.95, 5.697], [3.479, 0.827, 11.951], [4.116, 5.7, 9.295], [8.544, 0.18, 9.008], [5.803, 9.532, 7.216], [6.145, 2.661, 7.755], [0.892, 7.412, 6.436], [7.179, 6.339, 8.443], [7.621, 3.603, 12.356], [1.548, 3.767, 9.26], [0.388, 0.38, 11.133], [2.012, 0.276, 8.672], [4.918, 3.121, 5.439], [3.368, 5.333, 10.669], [10.025, 1.533, 5.595], [1.662, 0.667, 10.188], [9.498, 8.562, 12.368], [5.23, 4.595, 8.986], [3.613, 2.255, 5.95], [4.863, 7.114, 9.355], [8.079, 9.287, 12.257], [2.113, 9.599, 23.974], [9.119, 7.928, 25.104], [0.38, 5.491, 23.496], [7.24, 6.037, 21.484], [9.142, 2.557, 22.898], [4.032, 6.347, 15.41], [9.128, 4.501, 24.001], [0.697, 4.896, 20.277], [5.652, 7.674, 21.34], [7.37, 6.682, 25.232], [2.146, 3.555, 20.904], [7.454, 0.948, 22.606], [5.617, 1.535, 24.678], [9.32, 9.131, 20.394], [5.806, 9.622, 20.414], [7.409, 3.546, 22.458], [4.918, 7.199, 17.125], [7.261, 10.443, 18.631], [3.86, 0.2, 24.511], [7.361, 0.199, 24.522], [5.616, 7.936, 25.097], [2.195, 9.425, 20.49], [0.458, 6.508, 21.61], [9.542, 1.452, 14.847], [2.936, 7.874, 14.881], [3.872, 9.122, 25.814], [2.07, 6.273, 19.638], [9.12, 1.531, 24.694], [7.758, 10.283, 20.766], [7.958, 0.682, 16.934], [3.893, 10.408, 20.764], [3.88, 5.494, 23.494], [3.949, 6.156, 21.606], [2.119, 1.535, 24.676], [6.942, 7.38, 19.323], [2.108, 7.029, 23.297], [3.99, 3.266, 20.178], [3.998, 3.556, 22.413], [3.536, 1.006, 22.562], [7.255, 4.513, 14.983], [2.064, 2.63, 22.879], [5.63, 4.508, 23.991], [7.856, 3.347, 19.49], [0.359, 0.197, 24.521], [5.61, 7.028, 23.292], [3.869, 6.68, 25.235], [4.044, 8.758, 22.023], [0.365, 9.117, 25.822], [9.29, 5.806, 19.838], [5.846, 8.744, 18.281], [7.359, 9.12, 25.823], [5.287, 4.823, 19.539], [2.129, 4.505, 23.993], [0.37, 6.677, 25.241], [5.332, 1.939, 20.91], [7.385, 5.492, 23.494], [0.137, 3.886, 22.165], [9.386, 7.284, 16.773], [7.264, 7.052, 15.132], [5.618, 9.6, 23.962], [3.859, 6.056, 18.599], [7.428, 8.596, 21.91], [7.339, 5.321, 19.409], [8.983, 7.392, 21.211], [5.721, 2.575, 22.859], [2.116, 7.931, 25.103], [3.092, 4.053, 18.41], [9.045, 1.597, 20.683], [0.403, 1.383, 22.775], [9.122, 7.024, 23.296], [9.113, 9.595, 23.977], [2.465, 7.622, 21.254], [5.471, 5.952, 13.923], [10.378, 3.318, 19.36], [5.3, 9.622, 11.518], [0.567, 1.24, 14.047], [2.435, 3.988, 16.532], [2.883, 8.892, 11.644], [3.135, 2.212, 16.704], [4.362, 7.691, 19.632], [0.752, 3.966, 16.71], [6.617, 4.037, 16.398], [2.706, 5.914, 16.933], [9.174, 1.649, 18.136], [7.37, 4.897, 17.41], [2.961, 4.673, 14.911], [9.385, 9.927, 16.222], [7.041, 9.21, 16.46], [3.182, 1.527, 19.379], [3.908, 9.821, 12.108], [5.156, 4.434, 16.38], [8.667, 8.346, 15.679], [1.549, 10.211, 14.516], [3.584, 10.15, 16.14], [9.115, 2.49, 19.415], [9.517, 8.142, 13.995], [4.252, 10.019, 18.519], [1.365, 0.154, 17.713], [6.949, 5.876, 14.229], [4.136, 9.803, 13.676], [6.912, 2.528, 16.497], [2.984, 0.641, 17.665]]}, "structure_after_r2SCAN": {"cell_angstrom": [10.5, 10.5, 31.0], "elements": "Si O Si O O O O Si Si Si O Si Si O O O O O Si O O O Si Si O O Si O O Si Si O Si O O O O O Si O O Si O O O O O Si Si O O O O Si Si O O O O O O Si Si O O O O Si O Si O O O Hf Hf O Hf Hf O Hf Hf O O O O O O O O O Hf Hf Hf O O O O O O O Hf Hf Hf Hf O O O O Hf O O O Hf O O Hf O O O O O Hf O O O O O Hf O O O O Hf O Hf Hf Hf Hf O O O O O Hf O O O W W O O O O P O O O O O O O P O W O O P O O O P O O W", "tags": "111110010000110110011101010101100001001110000101001011000001110010111011222111211211211111222111121211121212111112122212112122121112111112111221111111111111111111111111111111", "positions_angstrom": [[6.484, 6.989, 9.787], [0.317, 9.754, 12.196], [2.07, 4.409, 10.699], [2.534, 3.199, 11.683], [7.205, 0.241, 9.864], [4.228, 0.771, 6.124], [3.615, 0.023, 8.479], [10.238, 6.186, 10.281], [8.544, 1.323, 6.24], [1.654, 8.799, 6.744], [7.317, 7.693, 6.222], [6.32, 3.353, 6.276], [7.822, 5.067, 11.622], [6.82, 2.823, 10.217], [10.498, 6.438, 8.666], [6.57, 5.847, 10.998], [8.985, 5.182, 10.523], [3.289, 8.769, 6.575], [4.272, 9.977, 7.094], [7.052, 8.342, 10.367], [0.332, 1.668, 12.22], [8.226, 5.92, 13.032], [1.027, 1.058, 5.956], [5.602, 3.058, 9.204], [3.034, 5.487, 8.141], [4.302, 2.314, 9.882], [7.544, 6.204, 6.864], [9.944, 7.538, 11.151], [8.376, 9.32, 8.104], [3.879, 2.318, 11.46], [6.716, 2.42, 11.799], [3.107, 3.1, 7.25], [0.102, 6.146, 7.086], [7.594, 2.522, 5.692], [7.888, 10.376, 5.824], [7.09, 0.924, 12.179], [9.104, 5.886, 6.557], [1.35, 9.315, 8.286], [3.24, 9.43, 14.841], [9.74, 0.241, 10.06], [0.9, 5.423, 11.12], [2.081, 4.222, 7.786], [1.308, 1.248, 7.561], [0.946, 4.78, 6.778], [2.177, 1.953, 5.177], [1.639, 2.38, 14.552], [8.712, 1.345, 7.885], [7.009, 9.871, 11.251], [7.343, 9.203, 6.824], [6.665, 4.953, 6.284], [5.185, 2.796, 12.283], [1.139, 9.95, 5.697], [3.502, 0.831, 12.007], [4.131, 5.704, 9.289], [8.544, 0.18, 9.008], [5.803, 9.532, 7.216], [6.145, 2.661, 7.755], [0.892, 7.412, 6.436], [7.179, 6.339, 8.443], [7.665, 3.629, 12.351], [1.571, 3.762, 9.27], [0.407, 0.467, 11.101], [2.012, 0.276, 8.672], [4.918, 3.121, 5.439], [3.388, 5.342, 10.665], [10.025, 1.533, 5.595], [1.701, 0.701, 10.185], [9.65, 8.594, 12.334], [5.251, 4.596, 9.014], [3.613, 2.255, 5.95], [4.895, 7.111, 9.384], [8.204, 9.271, 12.277], [3.056, 9.481, 23.986], [10.062, 7.81, 25.116], [1.323, 5.373, 23.508], [8.18, 5.929, 21.478], [10.077, 2.438, 22.908], [4.46, 6.405, 15.483], [10.072, 4.384, 24.013], [1.627, 4.771, 20.273], [6.567, 7.553, 21.339], [8.313, 6.565, 25.244], [3.075, 3.478, 20.974], [8.398, 0.829, 22.616], [6.56, 1.418, 24.69], [10.238, 9.01, 20.377], [6.68, 9.512, 20.388], [8.353, 3.436, 22.478], [5.564, 7.199, 17.084], [8.132, 10.324, 18.643], [4.803, 0.082, 24.523], [8.304, 0.082, 24.534], [6.56, 7.818, 25.109], [3.105, 9.336, 20.575], [1.387, 6.372, 21.628], [9.717, 1.162, 14.894], [3.257, 7.828, 14.913], [4.815, 9.004, 25.826], [2.986, 6.187, 19.691], [10.063, 1.414, 24.706], [8.67, 10.165, 20.718], [8.727, 0.624, 16.892], [4.807, 10.305, 20.813], [4.823, 5.376, 23.506], [4.893, 6.035, 21.626], [3.062, 1.418, 24.688], [7.741, 7.256, 19.267], [3.051, 6.911, 23.309], [4.923, 3.185, 20.236], [4.942, 3.436, 22.448], [4.481, 0.9, 22.585], [7.725, 4.43, 15.003], [2.993, 2.525, 22.902], [6.573, 4.39, 24.003], [8.795, 3.293, 19.533], [1.302, 0.08, 24.533], [6.553, 6.91, 23.304], [4.812, 6.563, 25.247], [4.987, 8.654, 22.054], [1.308, 9.0, 25.834], [10.209, 5.73, 19.82], [6.635, 8.697, 18.298], [8.302, 9.003, 25.834], [6.181, 4.718, 19.559], [3.072, 4.388, 24.004], [1.313, 6.559, 25.253], [6.277, 1.844, 20.93], [8.328, 5.374, 23.506], [1.056, 3.769, 22.179], [10.104, 7.068, 16.627], [7.846, 6.946, 15.247], [6.562, 9.483, 23.974], [4.754, 5.958, 18.602], [8.339, 8.488, 21.878], [8.249, 5.24, 19.396], [9.924, 7.284, 21.217], [6.672, 2.454, 22.878], [3.059, 7.813, 25.114], [3.841, 3.983, 18.533], [9.937, 1.449, 20.63], [1.338, 1.268, 22.791], [10.065, 6.907, 23.308], [10.056, 9.477, 23.988], [3.395, 7.514, 21.268], [5.923, 5.961, 14.094], [11.312, 3.155, 19.399], [5.38, 9.696, 11.532], [0.724, 1.085, 13.971], [3.107, 3.933, 16.71], [3.008, 8.869, 11.849], [3.57, 2.09, 16.81], [5.212, 7.59, 19.664], [1.421, 3.954, 16.845], [7.249, 3.952, 16.484], [3.376, 5.866, 17.088], [9.963, 1.629, 18.062], [8.124, 4.797, 17.408], [3.567, 4.564, 15.06], [10.129, 9.714, 16.376], [7.723, 9.175, 16.456], [4.078, 1.46, 19.455], [4.023, 9.855, 12.201], [5.794, 4.365, 16.632], [9.303, 8.239, 15.71], [1.79, 10.133, 14.482], [3.786, 10.035, 16.227], [10.01, 2.384, 19.393], [9.87, 8.149, 13.927], [5.02, 9.93, 18.459], [2.01, 0.085, 18.215], [7.411, 5.832, 14.333], [4.36, 9.889, 13.749], [7.552, 2.45, 16.566], [3.591, 0.525, 17.825]]}, "run_times": ["melt and quench of 2 cells with the learned potential PET-MAD, 64 runs (174 atoms): 2,220 to 6,675 s each on 4 vCPUs (AMD EPYC, Intel Xeon).", "r²SCAN relaxation, 128 runs (174 atoms): 137 to 687 s each on 16 vCPUs (AMD EPYC, Intel Xeon).", "HSE06 single point, 4 runs (174 atoms): 412 to 804 s each on 16 vCPUs (AMD EPYC, Intel Xeon)."]}